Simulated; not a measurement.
{"material": "amorphous Ta₈₉Sc₁₁ oxide", "nominal_atomic_percent": {"O": 70.5, "Sc": 3.24, "Ta": 26.25}, "how_its_cells_were_made": "The learned potential PET-MAD-S 1.6 cooled 6 melts of about 102 atoms (starting temperature 4100 to 4400 K) at 91 to 97 K/ps, with its pressure corrected to DFT's, to 45% of their starting temperature, and then to 300 K in a few ps. VASP, in r²SCAN+rVV10 without spin, then relaxed each glass's atoms and volume at 0 K. Springs kept the hot anions from pairing. So fast a quench leaves more disorder than a real glass has, and the composition may really crystallise or unmix.", "cell": "Number 4 of 6. One cell's values scatter about the glass's.", "atoms_in_the_cell": {"O": 72, "Sc": 3, "Ta": 27}, "structure": {"method": "A learned potential's quench, last relaxed in r²SCAN+rVV10 by our DFT code.", "cubic_cell_side_angstrom": 11.117, "positions_angstrom": {"O": [[2.92, 2.99, 8.98], [4.01, 6.44, 5.59], [5.8, 4.5, 2.02], [2.84, 5.49, 8.33], [4.37, 10.85, 4.07], [4.57, 0.64, 10.32], [7.68, 3.3, 10.06], [8.45, 4.9, 1.29], [0.56, 4.17, 2.13], [6.78, 0.68, 0.21], [9.92, 9.59, 10.2], [8.99, 10.87, 1.93], [6.16, 9.54, 9.84], [7.85, 7.44, 2.14], [7.31, 0.67, 8.78], [7.19, 6.28, 10.69], [8.57, 5.5, 8.17], [9.42, 8.61, 3.92], [1.09, 9.36, 3.46], [5.54, 2.48, 8.3], [0.93, 1.46, 9.55], [1.85, 0.8, 3.35], [10.82, 8.75, 6.52], [5.31, 10.11, 6.97], [2.81, 10.35, 8.95], [0.69, 8.73, 9.02], [10.31, 1.05, 5.22], [6.15, 5.17, 6.6], [5.05, 6.83, 0.88], [7.59, 3.18, 6.2], [3.1, 5.2, 0.22], [7.96, 6.62, 5.37], [1.2, 7.45, 1.43], [3.84, 8.78, 10.84], [0.45, 4.0, 8.5], [11.0, 1.69, 1.56], [3.14, 6.07, 2.7], [1.03, 10.53, 0.33], [5.9, 6.82, 3.49], [0.9, 2.93, 4.21], [5.06, 3.17, 10.9], [1.36, 4.8, 5.8], [3.23, 8.72, 4.66], [2.04, 7.32, 10.31], [10.1, 0.05, 7.75], [10.35, 8.86, 1.33], [1.64, 2.13, 6.65], [5.28, 1.64, 5.6], [3.23, 3.28, 3.06], [7.19, 0.56, 4.03], [6.19, 10.06, 1.79], [8.28, 8.9, 7.99], [1.63, 10.58, 5.68], [5.53, 1.7, 2.27], [6.51, 9.15, 4.63], [3.92, 4.01, 6.63], [9.47, 2.6, 7.96], [7.52, 11.02, 6.43], [0.89, 7.09, 4.56], [2.26, 8.04, 7.13], [10.37, 6.15, 3.08], [9.59, 1.09, 10.48], [3.5, 10.8, 1.39], [8.23, 2.25, 1.81], [10.23, 6.69, 10.47], [4.48, 7.71, 8.25], [10.21, 3.75, 10.88], [9.95, 4.91, 5.73], [9.67, 3.71, 3.59], [3.64, 8.47, 2.32], [2.75, 2.32, 0.8], [5.25, 5.15, 8.99]], "Sc": [[8.74, 5.2, 10.22], [8.89, 1.36, 6.58], [2.47, 0.66, 10.48]], "Ta": [[1.54, 2.56, 2.3], [4.09, 7.14, 3.84], [7.67, 7.85, 4.0], [5.61, 3.15, 6.61], [0.06, 4.82, 4.3], [7.31, 0.56, 2.16], [9.62, 3.46, 1.74], [6.48, 1.97, 9.96], [4.56, 3.12, 1.76], [10.12, 9.44, 8.16], [10.95, 7.94, 2.94], [2.93, 10.19, 3.1], [1.9, 3.9, 7.37], [6.76, 6.09, 1.34], [6.8, 10.09, 8.15], [0.17, 8.07, 10.86], [2.8, 8.57, 8.94], [0.99, 1.18, 5.18], [4.48, 6.04, 7.4], [3.85, 4.31, 9.87], [3.18, 7.11, 0.87], [5.9, 10.92, 5.27], [5.13, 10.25, 0.21], [1.41, 8.64, 5.62], [10.55, 2.5, 9.46], [10.31, 10.96, 0.54], [8.21, 5.05, 6.48]]}}, "density": {"method": "The volume that VASP's r²SCAN+rVV10 gave after the learned potential's quench.", "known_error": "It was 4% from the measured density (root mean square) in 45 oxide glasses and dense films.", "g_per_cm3": 7.46}, "thermal_conductivity": {"method": "Calculated by the harmonic theory of Allen and Feldman, in r²SCAN+rVV10 without spin, by our plane-wave PAW DFT code. That relaxed the cell's atoms again at its volume, to 0.003 eV/Å, and found its force constants by perturbation theory, at 500 eV and Γ. They were interpolated to 4×4×4 wavevectors, with the long-ranged forces of the Born charges. A mode's diffusivity sums its couplings to the others by the heat flux, and we gave that sum's delta function a Gaussian's standard deviation of 1.1 meV, which is four spacings of the lower half of the modes. The modes have Bose–Einstein statistics, and the structure is frozen at every temperature. Anharmonicity, the long free paths of sound waves, any electrons' heat and a film's interfaces are left out.", "known_error": "It usually reads low, and it failed its check on films. For about 55 bulk oxide glasses at room temperature, it gave a median 0.8 of the measured value, and 0.65 to 1.1 for eight in ten. About a quarter of those were measured as diffusivities, which we multiplied by our own heat capacities. For 19 oxide and nitride films the median was 0.8 too, but that range was 0.5 to 1.6, and it predicted the changes between one laboratory's films no better than assuming none. In–Zn and In–Ga–Zn oxides read 0.45 to 0.75, and no oxide of Hf or Zr could be checked. Other temperatures are nearly unchecked, and the cold values can be much lower still, as Si₃N₄'s was at 100 K.", "at_300_k_w_per_m_k": 0.699, "along_x_y_and_z_at_300_k_w_per_m_k": [0.702, 0.671, 0.724], "by_temperature_w_per_m_k": {"100 K": 0.363, "150 K": 0.49, "200 K": 0.582, "250 K": 0.649, "300 K": 0.699, "400 K": 0.764, "500 K": 0.803, "600 K": 0.827}}, "dielectric_response": {"method": "Perturbation theory in r²SCAN+rVV10 by our DFT code, on a shifted 2×2×2 mesh, with the ions' part from the harmonic modes at Γ. One soft mode can dominate that part in a cell.", "known_error": "These weren't themselves checked against measurements. In 356 oxide cells both constants were a median 2% above those of a method in VASP, whose static constant erred by about 25% against measured oxides. That one was 1.6 to 1.8 times too high for five of nine films with much La or Zr, and only 0.4 to 0.6 of the four highest measured constants, those of Nb₂O₅, SrTa₂O₆, LaLuO₃ and a bismuth borate.", "electronic_dielectric_constant": 4.3, "static_dielectric_constant": 18.6, "mean_born_charges_e": {"O": -2.44, "Sc": 4.34, "Ta": 6.01}}, "run_times": ["r²SCAN+rVV10 relaxation, perturbation theory with a field and Allen–Feldman sums in our DFT code (102 atoms): 611 s on 16 vCPUs (AMD EPYC)."]}